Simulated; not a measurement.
{"formula": "K3Zn2F7", "space_group": "I4/mmm", "property": "point defect", "of": {"defect": "F vacancy", "site": ["F", "2b", 0, 0, 0.5]}, "method": {"name": "r²SCAN supercell at one k-point, searched from several starting structures in PBEsol, corrected for its size, and set against HSE06's band edges", "program": "VASP 6.6.1, with our DFT code for the band edges and the permittivity, and pydefect 0.10.1 for the correction", "known_error": "Seven anion vacancies' levels were 0.6 eV from measured ones on average; formation energies were 0.5 eV off for Schottky and Frenkel pairs, nearly all in halides, and a like calculation of neutral oxygen vacancies was 0.8 eV off."}, "notes": ["Charges from +1 to −1 were calculated, in a supercell of 108 atoms whose images lie 12.1 Å apart. There, at one mean-value k-point, away from Γ, VASP relaxed nine defect structures with PBEsol, and then, with r²SCAN, the best at each charge that the defect held. A relaxation stops, often at its first step in the second functional, once it is predicted to gain under 4 meV more in the first or 8 meV in the second, and that gain is counted. One that runs out of steps may have up to 50 meV left. The size correction (after Kumagai and Oba) uses a static permittivity of 5.9 to 8.2 by axis. Of three sites it is on the one that is lowest at a charge of +1, by 0.17 and 0.18 eV in PBEsol. Its other charges were started only there, and on another site its levels may differ.", "The remaining notes are on the crystal's structure and ground state.", "The gap of a halide in r²SCAN is typically 25 to 35% too narrow, by our tests."], "caution": "Some of these results are doubtful; see the notes after them.", "structure": {"cell": {"a": 4.05, "c": 21.085}, "sites": [["K", "2a", 0, 0, 0], ["K", "4e", 0, 0, 0.1844], ["Zn", "4e", 0, 0, 0.4035], ["F", "2b", 0, 0, 0.5], ["F", "4e", 0, 0, 0.3083], ["F", "8g", 0, 0.5, 0.0949]], "relaxed_in": "r²SCAN", "starting_structure": "a measured one from the Crystallography Open Database"}, "values": {"host_band_gap_eV": 6.63, "stable_charges": [1, -1], "transition_levels": [{"charges": "+1/-1", "above_valence_band_eV": 4.88, "below_conduction_band_eV": 1.75}], "formation_energy_with_fermi_level_at_valence_band_top_eV": {"+1": -3.26, "0": 1.92, "-1": 6.5}, "formation_energy_with_fermi_level_in_mid_gap_eV": 0.05, "growth_for_these_energies": {"favours_the_defect": "most", "chemical_potentials_from_elements_at_0_K_eV": {"F": -4.13}, "in_equilibrium_with": ["elemental Zn", "solid K₂ZnF₄ from the Materials Project"]}, "opposite_growth": {"chemical_potentials_from_elements_at_0_K_eV": {"F": -1.09}, "in_equilibrium_with": ["F₂ gas at 1000 K and 1 bar"], "adds_to_formation_energy_eV": 3.04}, "capture_of_a_carrier": {"charge_before": -1, "captures": "hole", "zero_phonon_line_eV": 4.57, "relaxation_energy_eV": 2.24, "mean_phonon_energy_meV": 36, "huang_rhys_factor": 62.7, "classical_barrier_to_nonradiative_capture_eV": 0.6, "emission_peak_if_radiative_eV": 2.33, "emission_width_at_300_K_eV": 0.86}}, "ground_state": {"method": "r²SCAN", "program": "our DFT code", "energy_above_hull_meV_per_atom": 0, "magnetic_order": "none"}, "notes_on_the_results": {"notes": ["Aligned by the mean electrostatic potential, HSE06's valence-band top lies 1.32 eV below r²SCAN's, and its conduction-band bottom 0.42 eV above r²SCAN's, whose gap is 4.89 eV with the supercell's settings. Unless it is said below, a deep level stays put while those edges move, so its depth changes by that edge's shift.", "The level (+1/−1) takes more than one electron at once (negative U), and there the charge 0 lies 0.31 eV higher.", "At a charge of +1, its 2 nearest Zn (at first 2.04 Å away) move about 0.15 Å outwards. At a charge of −1, its 2 nearest Zn (at first 2.04 Å away) move about 0.8 Å inwards.", "At a charge of −1 the defect can capture a hole from the valence-band top, which frees 4.57 eV. The atoms then move, by 7.9 amu^½ Å in mass-weighted distance, and give 2.24 eV to phonons, so the emission peaks at 2.33 eV. Of that relaxation, 0.55 eV is the correction for the cell's size, mostly for the ions' polarisation beyond it. The motion and its forces are only those within the cell. By the forces that set off that motion, the phonons' mean energy is 36 meV, and so the Huang–Rhys factor is 63. That makes the band 0.67 eV wide at half its height in the cold, and 0.86 eV at 300 K. The two states' parabolas cross 0.60 eV up, which is the classical barrier to capture without light. Any error in HSE06's gap passes into these energies. This capture is at the level (0/−1), 4.57 eV above the valence-band top and 2.05 eV below the conduction-band bottom. That isn't among the levels above, since the state at a charge of 0 misses being stable by 0.31 eV where it comes nearest. In that state, with one unpaired electron and 48% of the atoms' spin on two Zn, its 2 nearest Zn (at first 2.04 Å away) move about 0.2 Å inwards. Stiff modes rule the phonons' mean energy, so the Huang–Rhys factor is a lower bound. The hole is taken from its band's edge, though by this method it first traps itself in this crystal, by 0.93 eV, which would lower the zero-phonon line by as much. In our tests in GaN, this method's emission peaks were 0.15 to 0.9 eV too low.", "F₂ is taken as no richer than at 1000 K and 1 bar, and all else is at 0 K. With the Fermi level less than 3.26 eV above the valence-band top, or less than 0.13 eV below the conduction-band bottom, its energy is below zero, so it would form until it had pushed the Fermi level back.", "HSE06 often makes so wide a gap too narrow, by a few tenths of an eV or, in the widest, by over 2 eV, so levels may lie further from one edge or both than is given, and one just inside the true gap may be missed. The edges' error also passes into the formation energies of charged states, and of those with a shallow or localised carrier."]}, "run_times": {"this_property": ["Our DFT code, r²SCAN single point (12 atoms, 64 k-points): 5 s on 4 vCPUs (Intel Xeon 6975P-C).", "Our DFT code, HSE06 single point with band energies (12 atoms, 49 k-points, bands at 2 k-points): 28 s on 16 vCPUs (AMD EPYC).", "Our DFT code, r²SCAN single point with band energies (12 atoms, 147 k-points, bands at 4 k-points): 5 s on 4 vCPUs (Intel Xeon 6975P-C).", "Our DFT code, r²SCAN DFPT Γ-point phonons, permittivity and Born charges with their ground state (12 atoms, 64 k-points, further k-points of its own for the field's response): 53 s on 4 vCPUs (Intel Xeon 6975P-C).", "pydefect, finite-size charge corrections, 9 runs: 2 to 5 s each on 4 vCPUs, summing to 26 s.", "Its runs, timed or not, include those on the perfect crystal, and any on an element, but not those behind its hull of competing phases."]}}